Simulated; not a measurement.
{"formula": "Ag3UCl2F6", "space_group": "C2/m", "property": "electric field gradients and quadrupole couplings", "method": {"name": "r²SCAN+U (U = 1 eV on uranium)", "program": "dft", "known_error": "In our tests on 74 crystals, none a known magnet or with a U, 83 quadrupole couplings lay typically 10% from the measured ones, but small ones can be far off, and in four salts with nearly degenerate d orbitals Fe's Mössbauer splittings were mostly 1.6 to 3 times too large."}, "notes": ["The gradients are for atoms at rest. Vzz is the tensor's principal value of largest size. A coupling is the size of eQVzz/h, for the isotope's tabulated quadrupole moment Q (Stone, IAEA, INDC(NDS)-0833, 2021). A site's number counts its element's sites in the structure's order.", "Spin–orbit coupling is left out, which can move the gradients at and beside U. In our tests it moved some heavy elements' by next to nothing, and Bi's in Bi₂Se₃ by over half.", "The gradients are those of the magnetic state, whose order, uneven filling of the orbitals or slight distortion can give a site a gradient or an asymmetry that the structure's symmetry forbids. Where it makes a site's atoms differ, the largest is given. An NQR line leaves out the hyperfine field of that order, which would split it.", "The remaining notes are on the crystal's structure and ground state.", "The ground state's moments on uranium are the spins alone, without the orbital moments that spin–orbit coupling brings. The real moments on uranium, and their order, may be quite different, or they may vanish.", "In our tests on UO₂, CeO₂ and CeF₃, the gap in r²SCAN+U was about 1 to 3 eV too narrow (against the measured gaps in Chen and Kaltsoyannis, J. Phys. Chem. C 126, 11426, 2022; Lukens et al., Chemical Science, 2023; and Itoh et al., Journal of Luminescence, 2009).", "With spin–orbit coupling a gap in r²SCAN+U is usually too narrow, so it needn't be nearer the real one than the gap without.", "r²SCAN+U can choose the wrong magnetic order, or give one to a crystal that really has none."], "caution": "The crystal's structure or ground state is in some doubt; see the notes after the results.", "structure": {"cell": {"a": 13.746, "b": 7.246, "c": 4.757, "beta": 93.03}, "sites": [["Ag", "2a", 0, 0, 0], ["Ag", "4f", 0.25, 0.25, 0.5], ["U", "2d", 0, 0.5, 0.5], ["Cl", "4i", 0.1751, 0, 0.2152], ["F", "4i", 0.3769, 0, 0.7358], ["F", "8j", 0.0639, 0.2916, 0.7489]], "relaxed_in": "r²SCAN+U (U = 1 eV on uranium)", "starting_structure": "a calculated one from the Alexandria database"}, "values": {"sites": {"Ag1": {"Vzz_1e21_V_per_m2": -8.52, "asymmetry": 0.66}, "Ag2": {"Vzz_1e21_V_per_m2": -13.8, "asymmetry": 0.22}, "U": {"Vzz_1e21_V_per_m2": null}, "Cl": {"Vzz_1e21_V_per_m2": -9.99, "asymmetry": 0.57, "Vzz_axis": "at 80° to its shortest bond (to Ag)", "isotope": "35Cl", "quadrupole_coupling_size_MHz": 19.7, "highest_NQR_line_MHz": 10.4}, "F1": {"Vzz_1e21_V_per_m2": 3.24, "asymmetry": 0.04}, "F2": {"Vzz_1e21_V_per_m2": 4.1, "asymmetry": 0.45}}}, "ground_state": {"method": "r²SCAN+U", "program": "dft", "energy_above_hull_meV_per_atom": 38, "magnetic_order": "ferromagnetic", "kind_of_order_is_decided_in_this_method": false}, "notes_on_the_results": {"notes": ["In 10²¹ V/m², Vzz comes out as +17.0 (asymmetry 0.57) at U. That isn't given as a value, since the f shell may be partly filled, and this calculation can't be relied on for which of its orbitals are filled.", "By Löwdin's projections, Cl's p orbital along the axis of Vzz holds 1.95 electrons, and the two across it 1.81 each on average. These counts move charge from anions to cations, so they compare only between sites with like neighbours, and to about 0.03 electron. In our tests an imbalance of under 0.2 electron followed the gradient poorly.", "The remaining notes are on the crystal's structure and ground state.", "The magnetic order is undecided, since the lowest states are too close to rank with confidence.", "The electrons with a U may settle in several states, and this is the lowest that a search found in this cell."]}, "run_times": {"this_property": ["r²SCAN+U single point with electric field gradients (12 atoms, 192 k-points, spin-polarised): 47 s on 16 vCPUs (Intel Xeon).", "r²SCAN+U single point (12 atoms, 192 k-points, spin-polarised): 56 s on 16 vCPUs (Intel Xeon).", "Together these used 27 vCPU-minutes."]}}